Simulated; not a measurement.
{"formula": "Ca2ZnSi2O7", "space_group": "P-42_1m", "property": "relaxed structure and ground state", "method": {"name": "B3LYP", "program": "dft", "in_general": "The crystal is relaxed with density functional theory in a plane-wave PAW code, using B3LYP, a hybrid functional that was fitted to molecules, with a fifth of exact exchange, with spin. DFT starts from a learned potential's guess (PET-MAD or PET-OMat) where that lies near the starting structure, and from the starting structure too where the guess goes far. A few collinear magnetic orders are tried wherever a moment survives, and the relaxation keeps the starting symmetry unless such an order lowers it. All this is at 0 K, for perfectly ordered crystals, without zero-point energy, spin–orbit coupling, a Hubbard U or long-range dispersion forces. Here r²SCAN relaxes each crystal first and searches its magnetic orders. B3LYP then relaxes it again on a coarser k-mesh, and its energy is corrected to the usual mesh by the change that r²SCAN shows between the two. In HSE06, where we tested it, that leaves an error of about 2 meV per atom in an insulator, and up to 20 in a metal. Where both functionals give a crystal no moments and a gap of over 0.15 eV, and r²SCAN shows that the coarser mesh displaces its structure, that is corrected in the same way."}, "values": {"volume_Å3_per_atom": 13.1, "density_g_per_cm3": 3.31, "formation_energy_eV_per_atom": -3.002, "band_gap_eV": 6.17, "least_direct_gap_eV": 6.55, "magnetic_order": "none"}, "structure": {"cell": {"a": 7.89, "c": 5.05}, "sites": [["Ca", "4e", 0.1706, 0.6706, 0.499], ["Zn", "2a", 0, 0, 0], ["Si", "4e", 0.3598, 0.8598, 0.0661], ["O", "2c", 0, 0.5, 0.8186], ["O", "4e", 0.3576, 0.8576, 0.7499], ["O", "8f", 0.0824, 0.1869, 0.7827]], "relaxed_in": "B3LYP", "starting_structure": "a measured one from the Crystallography Open Database", "before_relaxation": {"space_group": "P-42_1m", "cell": {"a": 7.828, "c": 5.014}, "sites": [["Ca", "4e", 0.1678, 0.6678, 0.4939], ["Zn", "2a", 0, 0, 0], ["Si", "4e", 0.3607, 0.8607, 0.0606], ["O", "2c", 0, 0.5, 0.8229], ["O", "4e", 0.36, 0.86, 0.7449], ["O", "8f", 0.0818, 0.1885, 0.7847]]}}, "measured": ["Measured at an unlisted temperature: a = 7.828 Å and c = 5.014 Å (Louisnathan, Zeitschrift für Kristallographie 130, 427, 1969; COD 9008187). The relaxed volume is 2.3% larger. In the measured cell, the relaxed fractional coordinates put every atom within 0.04 Å of its measured place."], "notes_on_the_results": {"notes": ["Relaxed Ca₂ZnSi₂O₇: space group P-42_1m, 24 atoms in the primitive cell, 13.10 Å³ per atom, 3.31 g/cm³", "Neighbours: Ca has 8 O at 2.42 to 2.78 Å. Zn has 4 O at 1.95 Å [ZnO₄ tetrahedron]. Si has 4 O (1 at 1.60, 2 at 1.63 and 1 at 1.67 Å) [SiO₄ tetrahedron, angles 102 to 118°]. O1 has 2 Si at 1.67 Å (139° apart) and 2 Ca at 2.50 Å. O2 has 1 Si at 1.60 Å and 3 Ca (1 at 2.44 and 2 at 2.78 Å). O3 has 1 Si at 1.63 Å, 1 Zn at 1.95 Å (Si–O–Zn 118°) and 2 Ca at 2.42 and 2.70 Å. The shortest Ca–Si distance is 3.04 Å, Zn–Si 3.07 Å, Si–Si 3.13 Å, Ca–Ca 3.81 Å and Ca–Zn 3.86 Å.", "Formation energy: −3.002 eV per atom, from fcc Ca (space group Fm-3m), hcp Zn (space group P6_3/mmc), Si (space group Fd-3m) and O₂ molecules.", "Magnetism: no moments.", "r²SCAN had relaxed the crystal to 12.69 Å³ per atom.", "Band gap (B3LYP): 6.17 eV, indirect, from Z to Γ. The least direct gap is 6.55 eV, at Γ. On this structure r²SCAN's gap is 4.63 eV, and its least direct gap is 4.98 eV."]}, "run_times": {"this_calculation": ["The learned potential PET-MAD, first guess at the structure, which DFT may not use (24 atoms): 10 s on 4 vCPUs (Intel Xeon).", "r²SCAN single point, 4 runs (24 atoms): from 9 s (12 k-points) to 24 s (128 k-points) on 4 vCPUs, summing to 72 s.", "r²SCAN relaxation (24 atoms, 45 k-points, 5 steps): 11 s on 16 vCPUs (Intel Xeon).", "B3LYP relaxation (24 atoms, 12 k-points, 7 steps): 31 s on 16 vCPUs (AMD EPYC).", "r²SCAN single point with band energies (24 atoms, 45 k-points, bands at 38 k-points): 8 s on 16 vCPUs (AMD EPYC).", "r²SCAN single point with band energies (24 atoms, 45 k-points, bands at 13 k-points): 21 s on 4 vCPUs (AMD EPYC).", "B3LYP single point (24 atoms, 16 k-points): 12 s on 16 vCPUs (AMD EPYC).", "Together these used 23 vCPU-minutes."]}}